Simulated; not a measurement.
{"formula": "Ni2Cu6Au", "space_group": "R-3m", "property": "electric field gradients and quadrupole couplings", "method": {"name": "r²SCAN", "program": "our DFT code", "known_error": "These runs use's own PAW data, which differ from the ground state's."}, "notes": ["The gradients are for atoms at rest. Vzz is the tensor's principal value of largest size. A coupling is the size of eQVzz/h, for the isotope's tabulated quadrupole moment Q (Stone, IAEA, INDC(NDS)-0833, 2021).", "Spin–orbit coupling is left out, which can move the gradients at and beside Au. In our tests it moved some heavy elements' by next to nothing, and Bi's in Bi₂Se₃ by over half."], "caution": "Some of these results are doubtful; see the notes after them.", "structure": {"cell": {"a": 7.105, "c": 7.438}, "sites": [["Ni", "6c", 0, 0, 0.1575], ["Cu", "18f", 0.3298, 0, 0], ["Au", "3b", 0, 0, 0.5]], "relaxed_in": "r²SCAN", "starting_structure": "a calculated one from the Alexandria database"}, "values": {"sites": {"Ni": {"Vzz_1e21_V_per_m2": 0.53, "asymmetry": 0.0, "isotope": "61Ni", "quadrupole_coupling_size_MHz": 2.08, "highest_NQR_line_MHz": 1.04}, "Cu": {"Vzz_1e21_V_per_m2": 1.76, "asymmetry": 0.16, "isotope": "63Cu", "quadrupole_coupling_size_MHz": 9.35, "highest_NQR_line_MHz": 4.7}, "Au": {"Vzz_1e21_V_per_m2": -7.66, "asymmetry": 0.0, "Vzz_axis": "along c (towards a neighbouring Ni)", "isotope": "197Au", "quadrupole_coupling_size_MHz": 101, "highest_NQR_line_MHz": 50.7}}}, "ground_state": {"method": "r²SCAN", "program": "our DFT code", "energy_above_hull_meV_per_atom": 120, "magnetic_order": "none"}, "notes_on_the_results": {"notes": ["By Löwdin's projections in our DFT code, Au's d orbitals hold 9.72 electrons, and dxy + dx²−y² − (dxz + dyz)/2 − dz² is +0.02, with z along the axis of Vzz. These counts move charge from anions to cations, so they compare only between sites with like neighbours, and to about 0.03 electron. A positive imbalance makes Vzz more positive, but uneven p orbitals, which aren't counted, often outweigh it.", "The gradient at Au is less sure than the known error says. Those of linear gold(I) were 11 to 38% too small, and those of square-planar gold(III) up to 1.9 mm/s off, most of all where the measured one is near zero.", "The gradient at Ni is less sure than the known error says. In our repeats of gradients over 0.3 × 10²¹ V/m² that passed our other checks, our DFT code's and VASP's sizes differed by over a quarter at 17 of 48 sites of Ni, against 4% of the sites of most other elements.", "At Ni and Cu, a coarser mesh of k-points may change the gradient by up to a quarter, or by 0.04 × 10²¹ V/m² where it is small."]}, "run_times": {"this_property": ["Our DFT code, r²SCAN single point with electric field gradients (9 atoms, 4,394 k-points): 2.5 min on 4 vCPUs (Intel Xeon).", "Our DFT code, r²SCAN single point with electric field gradients on a coarser k-mesh as a check (9 atoms, 2,000 k-points): 64 s on 4 vCPUs (Intel Xeon).", "Our DFT code, r²SCAN single point (9 atoms, 1,008 k-points): 63 s on 4 vCPUs (Intel Xeon).", "Together these used 19 vCPU-minutes."]}}